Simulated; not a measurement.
{"formula": "MnFePt3", "space_group": "C2/c", "property": "magnetic ground state among collinear orders", "method": {"name": "r²SCAN", "program": "dft", "known_error": "On metals of V to Ni other than oxides and halides in our tests, it told rightly whether a magnet has a net moment or is an antiferromagnet in 82 of 96, made strong magnets' net moments 14% too large on average, and gave moments to 13 of 22 that have no magnetic order. Its competing phases and elements may have used any of our builds. Put on one zero, their energies agreed within 0.13 meV per atom in nine of ten, but about one magnetic run in fifty ended in another state."}, "notes": ["The moments are spins alone, and a site's is that within a sphere whose radius is about 0.4 of its atom's shortest bond.", "A label such as Pt1 counts that element's sites, in the structure's order.", "The values with spin–orbit coupling rest on a further run, with no atom moved and the spins started along c. All the others leave it out.", "r²SCAN puts the magnetic metals Cr, Fe and Co too low in energy beside many of their compounds, so one that has been made can seem unstable, most of all where that element is among its competing phases.", "Plain r²SCAN's moments in the antiferromagnetic metals that we tested were about right where the measured ones are large, but 1 to 2 μB too high where those are about 2 μB or less. Plain r²SCAN also gives moments, small or large, to many metals that have no magnetic order."], "caution": "Some of these results are doubtful; see the notes after them.", "structure": {"cell": {"a": 4.575, "b": 14.431, "c": 4.577, "beta": 104.8}, "sites": [["Mn", "4e", 0, 0.149, 0.25], ["Fe", "4e", 0, 0.3542, 0.25], ["Pt", "4e", 0, 0.5565, 0.25], ["Pt", "4e", 0, 0.7497, 0.25], ["Pt", "4e", 0, 0.9422, 0.25]], "relaxed_in": "r²SCAN", "starting_structure": "a calculated one from the Alexandria database"}, "values": {"magnetic_order": "antiferromagnetic", "kind_of_order_is_decided_in_this_method": true, "net_moment_μB_per_formula_unit": 0.0, "site_moments_μB": {"Mn": [3.94, -3.94], "Fe": [3.43, -3.43], "Pt1": [0.04, -0.04], "Pt3": [0.06, -0.06]}, "with_spin_orbit": {"sizes_of_spin_moments_μB": {"Mn": 3.92, "Fe": 3.42}}, "without_it_on_the_same_k_points": {"sizes_of_spin_moments_μB": {"Mn": 3.93, "Fe": 3.44}}, "list_of_orders": [{"order": "the ground state's order (spins opposed in all of the Fe–Mn pairs at 2.83 Å, none at 2.97 Å and 1/4 of the Fe–Fe pairs at 4.73 Å)", "energy_meV_per_magnetic_atom": -45}, {"order": "spins opposed in none of the Fe–Mn pairs at 2.83 Å, all at 2.97 Å and half of the Fe–Fe pairs at 4.73 Å", "energy_meV_per_magnetic_atom": -32}, {"order": "parallel spins", "energy_meV_per_magnetic_atom": 0}, {"order": "Fe opposed to Mn (spins opposed in all of the Fe–Mn pairs at 2.83 Å, all at 2.97 Å and none of the Fe–Fe pairs at 4.73 Å)", "energy_meV_per_magnetic_atom": 20}]}, "ground_state": {"method": "r²SCAN", "program": "dft", "energy_above_hull_meV_per_atom": 54}, "notes_on_the_results": {"notes": ["By their coarse meshes of k-points, the list's energies can be several meV off.", "Spins are opposed in all of the Fe–Mn pairs at 2.79 Å and in none at 2.96 Å. The spins form alternating (111) layers, 2.7 Å apart.", "This is the lowest state found from 23 collinear starts. The list's distances and energies, per Mn or Fe atom, are from rougher runs with fewer k-points, on the structure relaxed from parallel spins. With the two compared states relaxed and with the full k-points, this state lies 52 meV per Mn or Fe atom below parallel spins. The list leaves out further states, from +4.8 up.", "In its magnetic order, a distortion strains the crystal by up to 0.2% and shifts atoms by up to 0.02 Å, which is averaged out in the structure that is given."]}}